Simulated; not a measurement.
{"formula": "ZnBeSe2", "space_group": "Pmn2_1", "property": "effective masses", "method": {"name": "r²SCAN without spin–orbit coupling or phonons, as the bare bands' conductivity masses, averaged over each edge's carriers at 300 K", "program": "The DFT code and BoltzTraP2 26.3.1", "known_error": "In our tests against HSE06 with spin–orbit coupling, r²SCAN's mean masses were 8% off for the electrons of 12 semiconductors and 13% off for the holes of nine, which were mostly too light."}, "notes": ["A carrier's mass is the harmonic mean over directions.", "The distance to the next band is the least at one k-point, among the states within 0.1 eV of the edge.", "The remaining notes are on the crystal's structure and ground state.", "The gap in r²SCAN is typically 20 to 30% too narrow, by our tests."], "structure": {"cell": {"a": 3.807, "b": 6.664, "c": 6.265}, "sites": [["Zn", "2a", 0, 0.0917, 0], ["Be", "2a", 0, 0.4218, 0.4977], ["Se", "2a", 0, 0.105, 0.3867], ["Se", "2a", 0, 0.435, 0.8619]], "relaxed_in": "r²SCAN", "starting_structure": "a calculated one from the Alexandria database"}, "values": {"electron_mass_mₑ": 0.22, "electron_masses_by_direction_mₑ": {"along b": 0.21, "along a": 0.22, "along c": 0.25}, "electron_density_of_states_mass_mₑ": 0.22, "effective_density_of_conduction_states_at_300_K_per_cm3": 2.5e+18, "conduction_bottom_at": "Γ", "distance_to_the_next_conduction_band_eV": 0.18, "hole_mass_mₑ": 0.59, "hole_masses_by_direction_mₑ": {"along a": 0.26, "along c": 1.5, "along b": 2.0}, "hole_density_of_states_mass_mₑ": 0.89, "effective_density_of_valence_states_at_300_K_per_cm3": 2.1e+19, "valence_top_at": "Γ", "distance_to_the_next_valence_band_eV": 0.18}, "ground_state": {"method": "r²SCAN", "program": "dft", "energy_above_hull_meV_per_atom": 33, "magnetic_order": "none"}, "run_times": {"this_property": ["r²SCAN single point with band energies (8 atoms, 60 k-points, bands at 69 k-points): 13 s on 4 vCPUs (AMD EPYC).", "r²SCAN single point with band energies, 5 runs (8 atoms, 60 k-points): from 7 s (bands at 229 k-points) to 12 s (bands at 320 k-points) on 16 vCPUs (AMD EPYC), summing to 45 s.", "BoltzTraP2, band interpolation and Boltzmann transport (8 atoms, 5 bands, 767 irreducible k-points): 38 s on 4 vCPUs (AMD EPYC).", "Together these used 15 vCPU-minutes."]}}